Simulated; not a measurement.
{"formula": "C3H9ClN4O7", "space_group": "P-1", "property": "band gap", "method": {"name": "HSE06, without phonons or spin–orbit coupling, but for the values that name the coupling", "program": "dft", "known_error": ""}, "notes": ["HSE06's band edges were sought on its k-mesh, at points where the ground state's bands lie at or near their edges, and where its own levels pointed to a narrower gap. So a place that symmetry doesn't fix is usually taken from those bands, and is only rough.", "Coordinates of k are in the reciprocal axes of the conventional cell."], "structure": {"cell": {"a": 6.663, "b": 7.787, "c": 9.886, "alpha": 89.37, "beta": 99.66, "gamma": 114.94}, "sites": [["C", "2i", 0.1588, 0.3483, 0.2626], ["C", "2i", 0.2094, 0.5395, 0.1995], ["C", "2i", 0.3217, 0.7108, 0.2993], ["H", "2i", 0.0251, 0.2014, 0.0709], ["H", "2i", 0.0652, 0.935, 0.8033], ["H", "2i", 0.0522, 0.5439, 0.1494], ["H", "2i", 0.1014, 0.3413, 0.3604], ["H", "2i", 0.17, 0.7744, 0.8481], ["H", "2i", 0.3044, 0.3161, 0.2769], ["H", "2i", 0.3149, 0.5602, 0.1216], ["H", "2i", 0.3187, 0.5483, 0.8506], ["H", "2i", 0.4963, 0.7356, 0.9257], ["O", "2i", 0.0011, 0.6204, 0.3947], ["O", "2i", 0.2672, 0.9902, 0.2969], ["O", "2i", 0.2974, 0.0753, 0.6366], ["O", "2i", 0.3215, 0.7456, 0.5359], ["O", "2i", 0.357, 0.9051, 0.1157], ["O", "2i", 0.3678, 0.6854, 0.8504], ["O", "2i", 0.4001, 0.3738, 0.5989], ["N", "2i", 0.026, 0.8004, 0.835], ["N", "2i", 0.2046, 0.6902, 0.4236], ["N", "2i", 0.3146, 0.8873, 0.2309], ["N", "2i", 0.4327, 0.2397, 0.6407], ["Cl", "2i", 0.2166, 0.2536, 0.911]], "relaxed_in": "r²SCAN+rVV10", "starting_structure": "a measured one from the Crystallography Open Database"}, "values": {"band_gap_eV": 3.86, "gap_type": "indirect, but nearly direct", "valence_top_at": "Γ", "conduction_bottom_at": "near k = (0.24, 0.29, 0.34)", "least_direct_gap_eV": 3.89, "least_direct_gap_at": "near k = (0.24, 0.29, 0.34)", "band_gap_with_spin_orbit_eV": 3.85}, "ground_state": {"method": "r²SCAN+rVV10", "program": "dft", "energy_above_hull_meV_per_atom": 550, "band_gap_eV": 2.74, "magnetic_order": "none"}, "notes_on_the_results": {"notes": ["The gap with spin–orbit coupling is HSE06's, less the 0.01 eV that the coupling takes from the gap in r²SCAN on this structure."]}, "run_times": {"this_property": ["HSE06 single point with band energies (48 atoms, 24 k-points, bands at 5 k-points): 31 s on 32 vCPUs (AMD EPYC).", "r²SCAN single point, 2 runs (48 atoms): 6 s (24 k-points) and 25 s (90 k-points) on 16 vCPUs.", "r²SCAN single point with band energies, 2 runs (48 atoms, 24 k-points): 19 s (bands at 61 k-points) and 27 s (bands at 115 k-points) on 16 vCPUs (AMD EPYC).", "r²SCAN+SOC single point with band energies (48 atoms, 24 k-points, with a search for the band edges over many further k-points): 37 s on 16 vCPUs (Intel Xeon).", "Together these used 47 vCPU-minutes.", "Of these, the runs added for a study of the band edges with spin–orbit coupling (methods run: r²SCAN, r²SCAN+SOC) used 30 vCPU-minutes.", "A calculation may also rest on runs that weren't added for it."]}}